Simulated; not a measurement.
{"formula": "Ni5Pt2Cu", "space_group": "I4/mmm", "property": "plasma frequency and Fermi velocity", "method": {"name": "r²SCAN", "program": "The DFT code and BoltzTraP2 26.3.1", "known_error": "In our tests on 28 metals, its plasma frequencies missed the measured ones by 13% in the median and were mostly too high, most of all in the magnets Fe and FeSn, at 1.7 and 2.6 times the measured."}, "notes": ["BoltzTraP2 interpolated the bands from 10820 irreducible k-points. The sums over the Fermi surface are at 300 K, without spin–orbit coupling. The plasma frequency is Drude's, unscreened. All electrons are taken to have one mean free path λ, which isn't calculated. Correlations that make electrons heavier are left out.", "These are the figures of the magnetic order that is given, and can change much with that order.", "The remaining notes are on the crystal's structure and ground state.", "r²SCAN can give a metal moments that are too large, or that the real one lacks, and can choose the wrong order."], "structure": {"cell": {"a": 3.744, "c": 13.67}, "sites": [["Ni", "2a", 0, 0, 0], ["Ni", "8g", 0, 0.5, 0.1164], ["Pt", "4e", 0, 0, 0.2505], ["Cu", "2b", 0, 0, 0.5]], "relaxed_in": "r²SCAN", "starting_structure": "a calculated one from the Alexandria database"}, "values": {"plasma_frequency_eV": 5.62, "rms_fermi_velocity_1e5_m_per_s": 3.5, "resistivity_times_mean_free_path_1e-16_ohm_m2": 7.52, "lowest_plasma_frequency_eV": 5.13, "highest_plasma_frequency_eV": 5.85, "resistivity_times_mean_free_path_along_best_axis_1e-16_ohm_m2": 6.98, "resistivity_times_mean_free_path_along_worst_axis_1e-16_ohm_m2": 8.89, "spin_polarisation_of_current_percent": 39}, "ground_state": {"method": "r²SCAN", "program": "dft", "energy_above_hull_meV_per_atom": 96, "magnetic_order": "ferromagnetic"}, "notes_on_the_results": {"notes": ["The plasma frequency is 5.85 eV in the ab plane and 5.13 along c, with a root mean square of 5.62.", "The resistivity times λ is 6.98 × 10⁻¹⁶ Ω m² in the ab plane and 8.89 along c, with a harmonic mean of 7.52.", "The mean plasma frequency is 4.69 eV for the majority spin and 3.09 eV for the minority spin, which add in squares. In these sums the two spins have 0.17 and 1.01 states per eV and atom, with root-mean-square velocities of 7.68 and 2.08 × 10⁵ m/s. With one relaxation time, the current's spin polarisation is 39%, in favour of the majority spin."]}, "run_times": {"this_property": ["r²SCAN single point with band energies, 43 runs (8 atoms, 1,024 k-points, spin-polarised): from 8 s (bands at 87 k-points) to 47 s (bands at 471 k-points) on 16 vCPUs, summing to 18 min.", "BoltzTraP2, band interpolation and Boltzmann transport, 4 runs (8 atoms, 19 bands): from 24 s (87 irreducible k-points) to 61 s (1,368 irreducible k-points) on 4 vCPUs (AMD EPYC), summing to 2.8 min.", "BoltzTraP2, band interpolation and Boltzmann transport, 2 runs (8 atoms, 19 bands): 2.0 min (3,562 irreducible k-points) and 12 min (10,820 irreducible k-points) on 32 vCPUs (Intel Xeon).", "Together these used 13 vCPU-hours."]}}